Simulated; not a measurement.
{"formula": "ZrB12H12", "space_group": "C2/c", "property": "refractive index and optical absorption", "method": {"name": "r²SCAN by independent particles, moved to HSE06's gap, without excitons, local fields, phonons or spin–orbit coupling", "program": "dft", "known_error": "We have no test on magnets, and in our tests on 54 other crystals with direct gaps over 1.2 eV, it missed the refractive index measured below the gap by 3% on average."}, "notes": ["The onsets share the error of HSE06's gap. We have no test on such magnets, and in our tests on 44 magnetic insulators of 3d metals HSE06 missed the measured gap by 0.7 eV on average.", "Coordinates of k are in the reciprocal axes of the conventional cell.", "The remaining notes are on the crystal's structure and ground state.", "r²SCAN can choose the wrong magnetic order, or give one to a crystal that really has none."], "caution": "Some of these results are doubtful; see the notes after them.", "values": {"refractive_index_at_long_wavelengths": 2.25, "electronic_permittivity": 5.18, "refractive_index_at_589_nm": 1.33, "refractive_index_at_589_nm_by_polarisation": {"along b": 0.35, "at 15° from a": 1.68, "at 13° from c": 1.95}, "birefringence_at_long_wavelengths": 0.828, "birefringence_at_589_nm": 1.597, "abbe_number": null, "onset_of_direct_absorption_at_1_per_μm_eV": 1.44, "onset_above_band_gap_eV": 0.15, "onset_of_direct_absorption_at_10_per_μm_eV": 1.45, "direct_absorption_at_589_nm_per_μm": 9.0, "efficiency_of_an_ideal_solar_cell_0.5_μm_thick_by_direct_absorption_percent": 27.9}, "structure": {"cell": {"a": 6.433, "b": 12.299, "c": 12.143, "beta": 92.07}, "sites": [["Zr", "4e", 0, 0.1701, 0.25], ["B", "8f", 0.0393, 0.1508, 0.8899], ["B", "8f", 0.0871, 0.0345, 0.8071], ["B", "8f", 0.0917, 0.2675, 0.8072], ["B", "8f", 0.1665, 0.2232, 0.6765], ["B", "8f", 0.1716, 0.079, 0.6749], ["B", "8f", 0.2471, 0.1503, 0.7973], ["H", "8f", 0.0707, 0.1507, -0.0131], ["H", "8f", 0.079, 0.3494, 0.1648], ["H", "8f", 0.1551, 0.0469, 0.3526], ["H", "8f", 0.168, 0.3494, 0.8462], ["H", "8f", 0.2071, 0.4697, 0.3773], ["H", "8f", 0.2096, 0.2274, 0.3797]], "relaxed_in": "r²SCAN", "starting_structure": "a guess, made by putting other elements into another crystal's structure, and relaxing or resizing it with learned potentials"}, "ground_state": {"method": "r²SCAN", "program": "dft", "energy_above_hull_meV_per_atom": 19, "magnetic_order": "antiferromagnetic"}, "notes_on_the_results": {"notes": ["Every transition is moved up by 0.86 eV, which makes the least direct gap 1.44 eV, as in HSE06. The band gap in HSE06 is 1.28 eV, and without phonons nothing is absorbed between the two.", "The transition across r²SCAN's least direct gap, at the zone-boundary point k = (0, 1, 0), is weak: its Kane energy 2|p|²/m is 0.22 eV, as a mean over polarisations. The first transition at that point whose mean Kane energy is 1 eV or more lies 2.47 eV higher. But absorption is strong just above that gap, so the transition across the least direct gap doesn't describe the edge.", "Some polarisation reaches 1 per μm at 1.44 eV, and at 2.68 eV all of them do, a spread of 1.25 eV. The first polarisation lies along b and the last at 33° from c, 90° apart.", "Up to 8 eV, the mean ε₂, smoothed by 0.1 eV, has 5 peaks, of which the lowest in energy and the most prominent are 9.6 at 1.5 eV, 0.72 at 2.9 eV, 1.0 at 5.0 eV and 3.9 at 6.6 eV.", "Light of 589 nm lies above the direct gap, so the index there is the real part of a complex one, which we haven't tested and which can change fast with the wavelength. The mean index rises by 0.0588 from 656 to 486 nm, for an Abbe number of 5.7, which doesn't count, since the crystal absorbs at or near those wavelengths.", "The mean indices, the absorption, its onsets and the efficiency are from n and k averaged over the three principal polarisations, whose permittivities are the eigenvalues of the complex tensor. The electronic permittivity is the mean of those eigenvalues in the static limit, and so needn't be the mean index squared. At 589 nm the three polarisations have indices of 0.35, 1.70 and 1.93, and coefficients 4πk/λ of 20, 5.7 and 0.75 per μm. The principal polarisations aren't all linear here, so their indices differ from those of linear ones, which give the birefringence. The onsets that are given for single polarisations are for linear ones, which needn't be these. Where the polarisations differ much, a real film or powder can be far from their mean, depending on its grains' size and orientation. Strong transitions at lower photon energies push at least one polarisation's ε₁ near or below zero there. Local fields and those transitions' lifetimes would move and weaken that resonance, so the values at this wavelength are only rough.", "Sunlight (AM1.5G) offers 36.2 mA/cm² above the band gap of 1.28 eV, of which a film 500 nm thick on a mirror, with no reflection at its front, absorbs 30.8 by direct transitions. With only the radiative loss of a perfect absorber with that gap, a film's efficiency would be 27.9%. That is as uncertain as the absorption near the edge.", "The shift exceeds the gap that it corrects, so the strength of the absorption near the edge is uncertain. Where that absorption is strong, the index is uncertain too, even at long wavelengths. In a magnet one shift for all transitions is crude, and those within an ion's own shell, which colour many such crystals, are missing. Local fields would lower the index and the absorption most for light polarised perpendicular to its layers. In our tests on four layered semiconductors, that index less the one within the layers was 0.2 to 0.6 too high, so a large birefringence may be half the real one, and a small one many times too small or of the wrong sign.", "The remaining notes are on the crystal's structure and ground state.", "Without a U, the gap in r²SCAN of a compound with moments on an open d shell can be several times too narrow."]}, "run_times": {"this_property": ["HSE06 single point with band energies (50 atoms, 24 k-points, bands at 4 k-points, spin-polarised): 59 s on 32 vCPUs (Intel Xeon).", "r²SCAN single point with independent-particle optics (50 atoms, 108 k-points, 189 bands, k·p interpolation between the k-points, spin-polarised): 2.3 min on 16 vCPUs (AMD EPYC).", "r²SCAN single point with independent-particle optics (50 atoms, 108 k-points, 1 k-point for the optics, 70 empty bands, spin-polarised): 3.2 min on 16 vCPUs (Intel Xeon).", "Together these used 2.0 vCPU-hours."]}}